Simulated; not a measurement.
{"subject": "Diffusion of one Ta adatom on TiN(111), with a full layer of NH in the places of the next N", "series": ["Adatoms on TiN(111), with a full layer of NH in the places of the next N, in which the adatom changes"], "substrate": "The cell has Ti₄₈H₁₂N₄₈O₁₂ and one adatom, in 10.35 × 10.35 Å at 120°, and is 25.9 Å high. The slab was cut from the bulk crystal, with 7 atomic layers, of which 4 are Ti. The lowest 3 are held at the bulk's places. A held layer of O covers its back. Its lattice constants are r²SCAN+rVV10's. The full, ordered layer is an idealised ending. The clean slab was relaxed in each semilocal method, also from one random shake, which found nothing lower by over 0.02 eV.", "method": {"r²SCAN+rVV10": "Plane-wave PAW in the DFT code, with a cutoff of 570 eV (the middle of a smooth one), 3 × 3 k-points centred on Γ, Gaussian smearing of 0.15 eV extrapolated to zero, and a dipole correction. Spin is collinear, with a free moment. Each site and saddle is converged to 0.03 eV/Å on DFT's own forces, and each saddle's DFT curvature along its path is negative or nearly zero, unless a doubt says otherwise. Forces had an SCF tolerance of 1e-6 eV an atom, which is looser than the default. Each energy had the default, and the program's search for lower electronic states.", "rev-vdW-DF2": "Converged in the same way in the same cell, with a cutoff of 510 eV. Its points began at r²SCAN+rVV10's, and it had no search of its own for other sites or paths.", "RPBE": "Converged in the same way in the same cell, with a cutoff of 510 eV. Its points began at r²SCAN+rVV10's, and it had no search of its own for other sites or paths.", "search": "The learned potential PET-MAD-S v1.6.0, corrected to this case's 43 r²SCAN+rVV10 points, proposed the structures. From 6 unlike places it found 3 sites and traced 11 paths between sites. Exchange with the surface's atoms isn't covered. Every energy here is DFT's, but which sites a saddle joins, and the stability of each point in other directions, rest on that corrected potential. Two uncorrected potentials also relaxed starts on and between the surface's caps, and gave no new low site.", "left_out": "The energies have no zero-point or thermal part, and no spin–orbit coupling. The cell is neutral, and the surface has no defects but those named."}, "known_errors": ["Against 87 measured barriers on flat faces, mostly of metals, r²SCAN+rVV10's median error is 26% (0.08 eV), more often too high than too low, which misses our mark of 20%. Between cases that share an adatom or a substrate and differ by over 0.1 eV, it has the right order in 169 of 186 pairs, with a mean error of 47% of the mean difference. The measurements have errors too, and those of different laboratories sometimes differ severalfold. Only 9 of them aren't on metals (Ge(001), Si(001), TiO2(110), graphene), and there the median error is 31% (0.09 eV), or 26% in PBEsol.", "Against 26 measured adsorption energies of metal atoms, nearly all on metals, r²SCAN+rVV10's median error is 26% (0.53 eV; always guessing the measured median gives 15%), and it binds too strongly in 21. That misses our mark of 10%.", "A harder search from other starts, begun on another potential, was made for 19 random cases of this sort (4 slower ones, on the less symmetric faces above all, had not ended, and may do worse). It changed 1 of 18 barriers by over 0.03 eV (+0.12 eV), and 3 more had a value in only one of the searches. Rearranged structures are only met by chance, and it met one over 0.1 eV below the usual search's lowest in 4 of those cases. In one its lowest site was 0.1 eV (3%) lower.", "Thicker or wider slabs of this sort weren't tried with an adatom."], "meanings": "An adsorption energy is from the clean slab and the free atom, and is negative where the atom binds. A barrier for hopping is the highest saddle on the lowest route that was found from the adatom's lowest site to a copy of it, less that site's energy. A structure counts as rearranged, and not as a site, if an atom of the slab has left its place, or if the adatom lies over 2 Å below where it would touch the slab from above (by covalent radii). Hydrogen isn't counted in that height, and at a site the hydrogens may have turned, and one may have left its atom, by up to 4.2 Å.", "doubts": ["Some of these results are doubtful; see the notes after them."], "energies_eV": {"adsorption energy": {"r²SCAN+rVV10": -7.537, "rev-vdW-DF2": -7.802, "RPBE": -6.937}, "adsorption energy in the rearranged structure": {"r²SCAN+rVV10": -8.353}}, "not_found": ["r²SCAN+rVV10 has no barrier for hopping in the easiest direction, as it didn't converge on a saddle at the top of the path.", "The barrier for hopping in any other direction isn't given in r²SCAN+rVV10, rev-vdW-DF2 and RPBE, as r²SCAN+rVV10's lowest route has its top on a detour to a site that is about as low, from which the atom moves on over about 1.45 eV on the corrected potential. That route's top lies 1.72, 1.74 and 1.76 eV above the site."], "agreement_between_methods": ["The adsorption energy spans 0.865 eV among these 3 methods, or 12% of their mean size.", "They agree on the sign of each energy that more than one of them gives."], "sites_and_saddles_in_r²SCAN+rVV10": {"lowest site": {"nearest_neighbours_A": "1 H at 1.83, 1 N at 1.86, 2 N at 1.97, 2 H at 2.57, 2 Ti at 2.85, 1 Ti at 2.96", "height_over_the_clean_slab's_outermost_atom_A": 0.11, "most_displaced_atom_of_the_slab": "H, by 2.34 Å, with its neighbours 1 Ta at 1.83 Å", "adatom's_Bader_charge_e": 2.21, "adatom's_Hirshfeld_moment_muB": 0.0, "change_in_the_work_function_eV": 0.35, "atoms_around_the_adatom_A": "Ta 0.00 0.00 0.00; H 0.12 -0.22 1.81; N 0.78 -1.35 -1.00; N -1.75 0.10 -0.90; N 0.79 1.56 -0.90; H -2.55 0.14 -0.26; H 1.16 2.28 -0.26; Ti -0.97 -1.43 -2.27; Ti 1.73 0.12 -2.27; Ti -0.96 1.67 -2.24; H -1.80 -2.88 -0.11; H 3.40 0.12 -0.11; N -0.08 0.14 -3.42; N -1.81 -2.88 -1.12; N 3.40 0.13 -1.12; H -1.81 3.14 -0.09; N -1.80 3.12 -1.11; Ti 1.62 -2.81 -2.16; Ti -3.54 0.12 -2.23; Ti 1.66 3.12 -2.23"}, "saddle of the hop in another direction, whose barrier isn't given": {"energy_over_the_lowest_site_eV": 1.72, "nearest_neighbours_A": "1 H at 1.81, 1 N at 1.86, 1 N at 1.97, 1 N at 2.45, 1 Ti at 2.51", "height_over_the_clean_slab's_outermost_atom_A": 0.15, "most_displaced_atom_of_the_slab": "H, by 2.39 Å, with its neighbours 1 Ta at 1.81 Å", "adatom's_Bader_charge_e": 1.91, "adatom's_Hirshfeld_moment_muB": 0.39, "cell's_moment_muB": 0.36, "change_in_the_work_function_eV": 0.64, "adatom's_rough_share_of_the_motion_along_the_path": 0.57, "atoms_around_the_adatom_A": "Ta 0.00 0.00 0.00; H 1.06 -0.17 1.46; N -0.21 -1.48 -1.10; N -0.26 1.70 -0.96; N 2.22 0.09 -1.03; Ti 0.70 0.08 -2.41; H -0.37 2.49 -0.31; H 2.62 0.07 -0.09; N -2.71 0.09 -1.06; H -3.03 0.12 -0.10; Ti -1.96 -1.42 -2.21; Ti -1.99 1.61 -2.24; N -1.07 0.11 -3.46; H 2.31 -2.85 -0.15; Ti 0.62 -2.90 -2.23; H 2.32 3.07 -0.15; N 2.36 -2.89 -1.16; Ti 0.66 3.14 -2.29; H -2.79 -2.90 -0.14; N 2.35 3.09 -1.16; N 1.51 -1.41 -3.50; N 1.51 1.61 -3.49; Ti 3.23 -1.40 -2.22"}, "rearranged structure": {"energy_over_the_lowest_site_eV": -0.815, "nearest_neighbours_A": "1 H at 1.82, 1 H at 1.85, 2 N at 1.92, 1 N at 2.15, 1 H at 2.52, 1 Ti at 2.84, 2 Ti at 2.98", "height_over_the_clean_slab's_outermost_atom_A": 0.17, "most_displaced_atom_of_the_slab": "H, by 2.84 Å, with its neighbours 1 Ta at 1.85 Å", "adatom's_Bader_charge_e": 2.34, "adatom's_Hirshfeld_moment_muB": 0.0, "change_in_the_work_function_eV": 1.59, "atoms_around_the_adatom_A": "Ta 0.00 0.00 0.00; H -0.55 0.97 1.44; H 0.60 -1.06 1.38; N -1.57 -0.16 -1.09; N 0.93 1.27 -1.09; N 0.93 -1.61 -1.07; H 1.25 -2.17 -0.27; Ti -0.78 1.35 -2.37; Ti -0.78 -1.72 -2.30; Ti 1.88 -0.18 -2.30; H -1.56 2.71 -0.19; N -1.63 2.82 -1.20; N 0.12 -0.21 -3.51; H 3.52 -0.20 -0.16; H -1.59 -3.15 -0.16; N 3.57 -0.20 -1.18; N -1.62 -3.19 -1.18; Ti 1.80 2.73 -2.20; Ti -3.27 -0.20 -2.20"}}, "clean_surface": {"work_function_eV": {"r²SCAN+rVV10": 2.51, "rev-vdW-DF2": 2.86, "RPBE": 2.53}, "top_layer's_d_band_centre_from_the_Fermi_level_eV": {"r²SCAN+rVV10": {"Ti": 1.07}}}, "free_atom": {"moment_muB": {"r²SCAN+rVV10": 3.0, "rev-vdW-DF2": 3.0, "RPBE": 3.0}}, "notes_on_the_results": {"doubts": ["In rev-vdW-DF2 another search's lowest site relaxed into a rearranged structure, 0.57 eV under its own. So its barriers are those of a metastable adatom.", "In RPBE another search's lowest site relaxed into a rearranged structure, 0.61 eV under its own. So its barriers are those of a metastable adatom.", "The search met a structure in which the atom has gone beneath the surface, or displaced or reacted with its atoms, and which is 0.81 eV lower in r²SCAN+rVV10. So any barriers are those of a metastable adatom, and the barrier to that structure, which wasn't calculated, may be lower.", "In r²SCAN+rVV10 a path between sites that is lower than the hop leads down into a rearranged structure, on the corrected potential. It wasn't counted as a hop, so the atom may well sink or react before it hops, and no rates are given.", "At the lowest site one N–H bond has gone from 1.01 to 3.10 Å, with that H 1.83 Å from the adatom. So the adsorption energy includes a partial or whole reaction with the surface, and a hop may break and remake such bonds."]}, "run_times": ["r²SCAN+rVV10 relaxation of a clean slab (120 atoms): 717 s on 16 vCPUs (AMD EPYC).", "search for sites and paths on the learned potential PET-MAD-S v1.6.0 (121 atoms): 774 s on 8 vCPUs (Intel Xeon).", "r²SCAN+rVV10 single points that steer the search in the DFT code, 11 runs (121 atoms): 187 to 773 s each on 16 vCPUs (AMD EPYC, AMD EPYC 9755, Intel Xeon, Intel Xeon 6975P-C).", "search for sites and paths on the learned potential PET-MAD-S v1.6.0, corrected to the DFT points so far, 7 runs (121 atoms): 1,024 to 2,999 s each on 8 vCPUs (AMD EPYC, Intel Xeon).", "r²SCAN+rVV10 points that settle a minimum, and its search for lower states, in the DFT code, 2 runs (121 atoms): 786 to 1,334 s each on 16 vCPUs (Intel Xeon).", "r²SCAN+rVV10 points that settle a saddle, and its search for lower states, in the DFT code, 4 runs (121 atoms): 1,130 to 2,123 s each on 16 vCPUs (AMD EPYC 9755, Intel Xeon).", "search for sites between the caps, on the learned potential PET-MAD-S v1.6.0 (121 atoms): 98 s on 16 vCPUs (AMD EPYC).", "search for sites between the caps, on the learned potential PET-OMAD-S v1.0.0 (121 atoms): 81 s on 16 vCPUs (AMD EPYC).", "r²SCAN+rVV10 single point of a clean slab, with the search for lower states, in the DFT code (120 atoms): 526 s on 16 vCPUs (AMD EPYC).", "r²SCAN+rVV10 states of a free atom in the DFT code (1 atoms): 64 s on 8 vCPUs (AMD EPYC).", "r²SCAN+rVV10 single points for the adatom's vibrations in the DFT code, 2 runs (121 atoms): 469 to 1,245 s each on 16 vCPUs (AMD EPYC, Intel Xeon).", "rev-vdW-DF2 relaxation of a clean slab, 2 runs (120 atoms): 29 to 290 s each on 16 vCPUs (AMD EPYC).", "rev-vdW-DF2 single point of a clean slab, with the search for lower states, in the DFT code (120 atoms): 359 s on 16 vCPUs (AMD EPYC).", "rev-vdW-DF2 states of a free atom in the DFT code (1 atoms): 44 s on 8 vCPUs (AMD EPYC).", "rev-vdW-DF2 points that settle a minimum, and its search for lower states, in the DFT code (121 atoms): 326 s on 16 vCPUs (AMD EPYC).", "rev-vdW-DF2 points that settle a saddle, and its search for lower states, in the DFT code (121 atoms): 942 s on 16 vCPUs (AMD EPYC).", "RPBE relaxation of a clean slab, 2 runs (120 atoms): 26 to 281 s each on 16 vCPUs (AMD EPYC).", "RPBE single point of a clean slab, with the search for lower states, in the DFT code (120 atoms): 257 s on 16 vCPUs (AMD EPYC).", "RPBE states of a free atom in the DFT code (1 atoms): 22 s on 8 vCPUs (AMD EPYC).", "RPBE points that settle a minimum, and its search for lower states, in the DFT code (121 atoms): 502 s on 16 vCPUs (Intel Xeon).", "RPBE points that settle a saddle, and its search for lower states, in the DFT code (121 atoms): 1,321 s on 16 vCPUs (Intel Xeon).", "rev-vdW-DF2 points that settle a minimum, and its search for lower states, in the DFT code (121 atoms): 38 s on one H100.", "RPBE points that settle a minimum, and its search for lower states, in the DFT code (121 atoms): 55 s on one H100."]}